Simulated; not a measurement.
{"formula": "Ni2O(SO4)", "space_group": "C2/m", "property": "magnetic ground state among collinear orders", "method": {"name": "r²SCAN+U (U = 2.4 eV on Ni)", "program": "dft", "known_error": "On oxides and halides with a U in our tests, it told rightly whether a magnet has a net moment or is an antiferromagnet in 158 of 184, missed measured ordered moments by 0.3 μB on average, and gave an order to 10 of 11 that really have none. Its competing phases and elements may have used one too. Put on one zero, their energies agreed within 0.13 meV per atom in nine of ten, but about one magnetic run in fifty ended in another state."}, "notes": ["The moments are spins alone, and a site's is that within a sphere whose radius is about 0.4 of its atom's shortest bond.", "A label such as Ni1 counts that element's sites, in the structure's order.", "In our tests on oxides of divalent Mn or Ni, the gap in r²SCAN with a U was mostly too narrow, by up to 1.8 eV."], "caution": "Some of these results are doubtful; see the notes after them.", "values": {"magnetic_order": "antiferromagnetic", "kind_of_order_is_decided_in_this_method": true, "net_moment_μB_per_formula_unit": 0.0, "site_moments_μB": {"Ni1": [1.69, -1.69], "Ni2": [1.65, -1.65], "O1": [0.19, -0.19], "O3": [0.04, -0.04], "O4": [0.05, -0.05]}, "list_of_orders": [{"order": "the ground state's order (spins opposed in none of the Ni2–Ni2 pairs at 2.88 Å, none of the Ni1–Ni2 pairs at 2.99 Å, none of the Ni1–Ni1 pairs at 4.69 Å and all of the Ni2–Ni2 pairs at 4.96 Å)", "energy_meV_per_magnetic_atom": -1.1}, {"order": "parallel spins", "energy_meV_per_magnetic_atom": 0}, {"order": "spins opposed in all of the Ni2–Ni2 pairs at 2.88 Å, none of the Ni1–Ni2 pairs at 2.99 Å, all of the Ni1–Ni1 pairs at 4.69 Å and none of the Ni2–Ni2 pairs at 4.96 Å", "energy_meV_per_magnetic_atom": 0.8}]}, "structure": {"cell": {"a": 9.382, "b": 6.318, "c": 7.553, "beta": 119.96}, "sites": [["Ni", "4e", 0.25, 0.25, 0], ["Ni", "4i", 0.0617, 0, 0.217], ["S", "4i", 0.386, 0, 0.7012], ["O", "4i", 0.1545, 0, 0.0391], ["O", "4i", 0.2799, 0, 0.4807], ["O", "4i", 0.2894, 0, 0.8085], ["O", "8j", -0.0044, 0.3103, 0.7651]], "relaxed_in": "r²SCAN+U (U = 2.4 eV on Ni)", "starting_structure": "a calculated one from the Open Quantum Materials Database"}, "ground_state": {"method": "r²SCAN+U", "program": "dft", "energy_above_hull_meV_per_atom": 68}, "notes_on_the_results": {"notes": ["By their coarse meshes of k-points, the list's energies can be several meV off.", "Spins are parallel out to 4.69 Å, and opposed in all of the Ni2–Ni2 pairs at 4.96 Å and in all at 5.06 Å. The spins form (001) layers 1.4 to 3.7 Å apart, three up and three down.", "This is the lowest state found from 15 collinear starts. The list's distances and energies, per Ni, are from rougher runs with fewer k-points, on the structure relaxed from parallel spins. With the full k-points, and relaxed only where that promised a gain, this state lies 1.1 meV per Ni below parallel spins. Relaxing this order promised next to no gain, so its structure is the one to which the parallel start relaxed. The list leaves out further states, from +1.3 up."]}}